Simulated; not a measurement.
{"formula": "Ba3NiO4", "space_group": "R-3", "property": "thermal expansion", "method": {"name": "the quasi-harmonic approximation to first order (Grüneisen's relation), by finite displacements in r²SCAN+U", "program": "The DFT code for the forces and stresses, with our own scripts for the phonons and their sums", "known_error": "In our test of r²SCAN on 31 insulators without moments, mostly simple and all bonded in three dimensions, the mean coefficient near 300 K was typically 9% from the measured one, and nine in ten were within 20%, while the seven whose axes were compared, all uniaxial, were typically 1 × 10⁻⁶/K off along an axis and 4 at worst, which a crystal that expands more may exceed."}, "notes": ["The phonons are frozen waves at one special wavevector, in a supercell of 32 atoms, with the crystal pulled and pushed by up to 0.8%.", "The modes and the stiffness are kept as at 0 K, so above 300 K a real crystal's coefficient usually rises further than these do.", "The full quasi-harmonic approximation, which lets the crystal soften as it swells, tends to overshoot in insulators. Here the full approximation takes each frequency as a straight line in the strain. In our test on seven cubic crystals, a fifth to a third of its rise over the first-order value came from that simplification.", "The listed modes are at the volume of 0 K, and their Grüneisen parameters are for pressure from all sides. A single mode's is less sure than a group's, above all at a low frequency.", "Left out are defects, melting and other changes of phase, and any anharmonicity beyond the modes' shift with strain.", "The spins are held in their order of 0 K at every temperature, so the change of volume as that order is lost, as in Invar, is left out too, as is their heat capacity.", "Heat's excitation of an ion's low-lying d or f levels isn't calculated, so where such levels are unequally filled the axes can be far off.", "A mean coefficient is over the directions, and at one temperature unless a range is named. The bulk moduli are Reuss's bound. Those at 0 and 300 K are the static lattice's at those temperatures' volumes, so they have only the softening that comes from swelling. The modes are grouped by frequency, and their Grüneisen parameters are weighted by heat capacity. Those, the thermal pressures and any compliances are at the volume of 0 K with zero-point motion, and the mean coefficient is the thermal pressure over three times the modulus there.", "Wavevectors q are in the reciprocal axes of the conventional cell.", "The remaining notes are on the crystal's structure and ground state.", "In our tests on oxides of divalent Mn or Ni, the gap in r²SCAN with a U was mostly too narrow, by up to 1.8 eV.", "r²SCAN+U can choose the wrong magnetic order, or give one to a crystal that really has none."], "caution": "Some of these results are doubtful; see the notes after them.", "values": {"mean_linear_expansion_at_300_K_1e-6_per_K": 16.7, "expansion_by_axis_at_300_K_1e-6_per_K": {"a": 12.5, "b": 12.5, "c": 25}, "thermal_pressure_by_axis_at_300_K_MPa_per_K": {"a": 3.7, "b": 3.7, "c": 3.7}, "compliances_at_0_K_per_TPa": {"S11 + S12": 6.68, "S13": -3.26, "S33": 13.2}, "mean_linear_expansion_by_temperature_1e-6_per_K": {"100 K": 12.1, "200 K": 15.6, "300 K": 16.7, "400 K": 17.2, "500 K": 17.4, "700 K": 17.6, "1000 K": null, "1300 K": null}, "mean_linear_expansion_from_300_to_1000_K_1e-6_per_K": null, "fully_quasi_harmonic_expansion_at_300_K_1e-6_per_K": 18.6, "mean_gruneisen_parameter_at_300_K": 1.87, "mean_frequency_by_half_of_the_modes_cm-1": {"lower": 100, "upper": 321}, "gruneisen_parameter_by_half_of_the_modes": {"lower": 2.2, "upper": 1.4}, "part_of_mean_expansion_by_half_of_the_modes_1e-6_per_K": {"lower": 11.0, "upper": 5.7}, "thermal_pressure_at_300_K_MPa_per_K": 3.7, "zero_point_swelling_percent_of_volume": 0.63, "volume_at_300_K_Å3_per_atom": 18.86, "density_at_300_K_g_per_cm3": 5.89, "static_bulk_modulus_GPa": 76, "bulk_modulus_at_0_K_GPa": 74, "bulk_modulus_at_300_K_GPa": 70, "heat_capacity_at_constant_pressure_at_300_K_J_per_K_mol_atoms": 22.9, "specific_heat_at_300_K_J_per_g_K": 0.343, "calculated_wavevectors": [{"at": "q = (1/2, 0, 1/2)", "modes_as_cm-1_and_gruneisen_parameter": [[48, 3.4], [49, 2.6], [55, 1.5], [55, 1.7], [67, 2.9], [69, 2.5], [78, 2.2], [79, 2.6], [82, 2.3], [84, 1.9], [97, 2.3], [99, 2.2], [104, 2.5], [105, 2.0], [107, 2.8], [110, 3.2], [120, 1.8], [121, 2.0], [135, 2.1], [140, 2.0], [144, 2.0], [149, 2.0], [153, 1.8], [154, 1.6], [160, 1.4], [163, 1.5], [186, 1.22], [189, 1.79], [194, 2.42], [195, 2.8], [200, 2.33], [208, 1.7], [232, 1.55], [233, 1.45], [239, 1.26], [241, 1.09], [281, 1.14], [286, 1.19], [298, 1.09], [300, 1.12], [348, 1.19], [348, 1.22], [544, 0.78], [546, 0.77], [564, 0.71], [567, 0.73], [586, 0.68], [591, 0.69]]}]}, "structure": {"cell": {"a": 7.86, "c": 16.626}, "sites": [["Ba", "18f", 0.0028, 0.4162, 0.2515], ["Ni", "6c", 0, 0, 0.2416], ["O", "3a", 0, 0, 0], ["O", "3b", 0, 0, 0.5], ["O", "18f", 0.0011, 0.7665, 0.2512]], "relaxed_in": "r²SCAN+U (U = 2.4 eV on Ni)", "starting_structure": "a calculated one from the Materials Project"}, "ground_state": {"method": "r²SCAN+U", "program": "dft", "energy_above_hull_meV_per_atom": 30, "magnetic_order": "antiferromagnetic"}, "notes_on_the_results": {"notes": ["As a check, another set that samples the zone more coarsely (one special wavevector, in a supercell of 32 atoms) gives a mean coefficient of 15.6 × 10⁻⁶/K and a mean Grüneisen parameter of 1.74, both at 300 K. Along an axis the two sets' coefficients differ by up to 3.3 × 10⁻⁶/K. Both sets were chosen by the learned potential PET-OMat, which gives 25.6 × 10⁻⁶/K for the mean coefficient at 300 K, on a structure that the potential relaxed and DFT didn't.", "By 1000 K its length along an axis has changed by over 1.7%, beyond which this first-order theory isn't trusted. At face value, and if the crystal stays solid, its mean coefficients in 10⁻⁶/K are 17.8 at 1000 K, 17.8 at 1300 K and an average of 17.5 from 300 to 1000 K, none of which is counted as a result.", "In the coarser set of wavevectors, the Grüneisen parameters of the groups of modes differ by up to 0.39, and their mean frequencies by up to 3%.", "No mode at these wavevectors has a negative Grüneisen parameter.", "In DFT the crystal has no imaginary mode at the wavevectors that were calculated for these numbers, near the volume that zero-point motion gives it. It is stable throughout the zone in the learned potential PET-OMat, on a structure that the potential relaxed and DFT didn't.", "A separate calculation of its harmonic spectrum, by frozen waves, found no imaginary mode at its own wavevectors.", "The remaining notes are on the crystal's structure and ground state.", "The crystal's relaxation began in space group R-3c with 16 atoms in the primitive cell, and didn't keep that symmetry."]}, "run_times": {"this_property": ["The learned potential PET-OMat, relaxation, and quasi-harmonic phonons in supercells (16-atom unit cell): 2.0 min on 4 vCPUs (AMD EPYC).", "r²SCAN+U single point, 152 runs (spin-polarised): from 12 s (16 atoms, 80 k-points) to 2.7 min (32 atoms, 48 k-points) on 16 vCPUs, summing to 3.6 h.", "Together these used 57 vCPU-hours."]}}